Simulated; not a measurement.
{"case": "Se in place of As at the interface of Ag(110) on GaAs(110)", "method": "The results below are calculated by density functional theory, and not measured. Each follows the name of its functional. The learned potential PET-MAD relaxed 54 starting structures. From its lowest and displacements of the best, r²SCAN in our DFT code (PAW, 500 eV, Gaussian smearing of 0.1 eV) relaxed 12 to 0.02 eV/Å on a shifted 3×3 k-mesh, and gave the listed sites' values on 6×6. The slab has a dipole correction. Its two ends are held, at the distance that PET-MAD's relaxation or else the clean cell gave, unless r²SCAN's stress across it was over 0.3 GPa and so reset that. HSE06, also in our DFT code, ran on the whole cell at r²SCAN's structures. Its value is its difference from r²SCAN on 4×4, added to r²SCAN's. Taking that on 3×3 instead moves the energies and shifts that are given by up to 0.02 eV. For 3 of HSE06's sites our DFT code warned that a state with a gap or unpaired electrons might lie lower, which wasn't pursued. Band edges are the bulk crystal's in the same functional, placed in the cell by the potential at its atoms. For the lower density, only each region's lowest site, and any undistorted rival of a distorted one, were relaxed again by r²SCAN in a wider cell, with spin where they had it and values on 3×3. The meshes leave a change of under about 0.03 eV between the densities unresolved. A site has spin only where a moment is given. Nothing has spin–orbit coupling.", "check_against_measurements": "Too few measurements were found to check this method on compounds: r²SCAN missed 5 measured shifts of the barrier, all but one by hydrogen at an unknown density, by 0.06 eV (root mean square), against 0.14 eV for guessing no change. At contacts on Si and Ge the same method failed its checks of both segregation energies and shifts. No measurement tested a segregation or partition energy at a contact on a compound, which site is lowest, the barriers themselves, or any value in HSE06 or at the lower density.", "numerical_checks": "In 24 cases at contacts, r²SCAN single points in VASP came within 0.08 eV of our DFT code's for one segregation energy each and any shift, and a finer k-mesh moved those by up to 0.04 eV. A longer search found no lower site for that energy but for a form of Se in Si that only a dense sheet can take. A slab thinner by a fifth moved four dopants' energies at one contact by up to 0.07 eV from the semiconductor's interior and 0.13 eV from the metal's.", "limits": "This is one ordered interface at 0 K, with one dopant atom in each cell. It has no steps, dislocations, vacancies, clusters or second phases, which can dominate a real sample, and nothing tests whether so much of the dopant would dissolve.", "interface": "Calculated figures here are r²SCAN's, unless another method is named. Ag (fcc, space group Fm-3m, with a = 4.11 Å before straining) is laid with its (110) face on GaAs(110), and its [0 0 1] direction along the semiconductor's [1 −1 0]. The semiconductor has r²SCAN's own lattice, and the contact is strained to fit it, by −2.4% both along that direction and across it. That leaves it under a mean compression of 2.5 GPa, which a relaxed film lacks. That stress raises a dopant's energy inside the contact by about 0.08 eV for each 5 Å³ that it adds, and does the opposite for one that shrinks the crystal. This orientation was picked because it fits a small cell, and needn't be the one in which a real film grows. The GaAs ends in a plane of 2 Ga and 2 As. The next plane has 2 Ag, and the one over it 4 Ag. The bonds from the semiconductor to the contact, up to 1.2 times the sum of the covalent radii, are 4 Ga–Ag of 2.59 to 2.78 Å and 4 As–Ag of 2.62 to 2.81 Å. The slab has 30 Å of the semiconductor under 15 Å of the contact. The contact's far face is held on the strained crystal's sites, and is bare. Hydrogen closes every bond of the semiconductor's far face. The learned potential PET-MAD searched over where the contact begins and how the two lie, with single atoms of Ag added or removed, and r²SCAN relaxed 9 of its lowest structures. The lowest of those was taken. Short anneals with that potential then found no lower arrangement of the same atoms. The search may have missed a lower structure, and kept only abrupt ones, so any mixing or further reaction of the two crystals is left out. The structure wasn't compared with a measured one.", "definitions": "The segregation energy is that of the cell with Se on the lowest site found at the interface, less that with it on the lowest found in one side's interior, both in place of As. It is negative where the dopant prefers the interface, which reaches from about 3.7 Å under the boundary to 4.2 Å over it. The boundary is the height at which GaAs, below, meets Ag. The energies in sites count from that lowest site at the interface. Every cell is neutral and has one dopant, so in an interior too the dopants form a sheet. Its carriers can pass to the other side, 1 to 2 nm away, so that reference isn't a bulk crystal's at a set Fermi level. The shift is the doped cell's barrier for electrons less the clean cell's, from the electrostatic potential at the deep atoms of each side, so that it includes any band bending in the first 1 to 2 nm. The barrier for holes changes by as much the other way. A barrier lies between the Fermi level and a band edge of bulk GaAs, and is negative where the Fermi level is in that band. It wasn't tried in place of Ga or Ag or as an interstitial, where it may lie lower.", "warnings": ["Inside GaAs the dopant trades some charge with Ag, which lowers that reference by an amount that depends on its depth and density.", "Some of these results are doubtful; see the notes after them."], "dopant_density_in_1e14_per_cm2": 2.2, "segregation_energy_eV": {"from the interior of GaAs": {"r2SCAN": -1.17, "HSE06": -1.26}}, "electron_barrier_shift_eV": {"r2SCAN": -0.02, "HSE06": -0.02}, "lowest_site_at_the_interface": {"relaxed_in": "r2SCAN", "place": "the first atomic layer of GaAs", "sort": "in place of As", "height_over_the_boundary_A": -0.8, "neighbours": "3 Ga at 2.48 to 2.60 Å and 1 Ag at 2.67 Å", "replaces_atom": 60}, "barriers_eV": {"r2SCAN": {"clean": {"for electrons": 0.58, "for holes": 0.38}, "doped": {"for electrons": 0.56, "for holes": 0.4}}, "HSE06": {"clean": {"for electrons": 0.81, "for holes": 0.54}, "doped": {"for electrons": 0.79, "for holes": 0.56}}}, "at_a_lower_density_in_r2SCAN": {"dopant_density_in_1e14_per_cm2": 0.73, "segregation_energy_eV": {"from the interior of GaAs": -0.78}, "electron_barrier_shift_eV": -0.02, "neighbours_at_the_interface": "3 Ga at 2.49 to 2.56 Å and 2 Ag at 2.69 to 3.10 Å"}, "sites": [{"relaxed_in": "r2SCAN", "place": "the interior of GaAs", "sort": "in place of As", "height_over_the_boundary_A": -16.7, "neighbours": "4 Ga at 2.55 to 2.57 Å", "replaces_atom": 30, "counts_as_the_interface": false, "energy_eV": {"r2SCAN": 1.17, "HSE06": 1.26}, "raises_the_upper_ends_levels_against_the_lowers_by_eV": {"r2SCAN": 1.15}}, {"relaxed_in": "r2SCAN", "place": "the fifth atomic layer of GaAs", "sort": "in place of As", "height_over_the_boundary_A": -8.7, "neighbours": "4 Ga at 2.54 to 2.61 Å", "replaces_atom": 38, "counts_as_the_interface": false, "energy_eV": {"r2SCAN": 0.86}, "raises_the_upper_ends_levels_against_the_lowers_by_eV": {"r2SCAN": 1.04}}, {"relaxed_in": "r2SCAN", "place": "the second atomic layer of GaAs", "sort": "in place of As", "height_over_the_boundary_A": -2.7, "neighbours": "4 Ga at 2.49 to 2.80 Å", "replaces_atom": 58, "counts_as_the_interface": true, "energy_eV": {"r2SCAN": 0.15, "HSE06": 0.14}, "electron_barrier_shift_eV": {"r2SCAN": -0.38, "HSE06": -0.42}}, {"relaxed_in": "r2SCAN", "place": "the first atomic layer of GaAs", "sort": "in place of As", "height_over_the_boundary_A": -0.8, "neighbours": "3 Ga at 2.48 to 2.60 Å and 1 Ag at 2.67 Å", "replaces_atom": 60, "counts_as_the_interface": true, "energy_eV": {"r2SCAN": 0.0, "HSE06": 0.0}, "electron_barrier_shift_eV": {"r2SCAN": -0.02, "HSE06": -0.02}}], "change_in_an_electrons_potential_energy": {"about": "In r²SCAN, with the dopant on that lowest site: the median over the other atoms in slices of 4 Å, against the deep atoms of GaAs.", "height_over_the_boundary_A": [-30, -26, -22, -18, -14, -10, -6, -2, 2, 6, 10, 14], "eV": [0.0, 0.0, 0.0, 0.0, 0.0, 0.0, 0.0, 0.0, 0.04, 0.03, 0.02, 0.02]}, "structures": {"about": "Cartesian positions in Å, both relaxed in r²SCAN. The doped one has the lowest site at the interface, and began from PET-MAD's relaxed structure. Atoms count from 1.", "cell": [[4.007, 5.6668, 0.0], [-4.007, 5.6668, 0.0], [0.0, 0.0, 60.4592]], "boundary_z": 38.57, "held_atoms": [1, 2, 3, 4, 11, 12, 13, 14, 21, 22, 23, 24, 88, 89, 95, 96, 102, 103, 109, 110], "clean": ["Ga -0.028 11.246 7.783", "As -2.031 6.986 7.973", "Ga 1.976 2.842 9.894", "As -0.028 9.918 9.851", "Ga 3.982 5.660 11.856", "As -2.029 7.076 11.876", "Ga 1.980 2.829 13.872", "As -0.023 9.913 13.862", "Ga 3.986 5.662 15.865", "As -2.025 7.079 15.871", "Ga -0.028 5.579 7.782", "As 1.976 6.986 7.973", "Ga 1.976 8.509 9.893", "As -0.028 4.252 9.850", "Ga -0.025 5.660 11.856", "As 1.978 7.076 11.876", "Ga 1.980 8.496 13.872", "As -0.023 4.246 13.862", "Ga -0.021 5.662 15.865", "As 1.982 7.079 15.871", "H -0.028 10.372 6.501", "H -2.032 7.871 6.754", "H -0.028 4.705 6.500", "H 1.976 7.870 6.754", "Ga 1.984 2.829 17.872", "As -0.019 9.913 17.869", "Ga 3.990 5.662 19.872", "As -2.021 7.080 19.874", "Ga 1.988 2.829 21.876", "As -0.015 9.914 21.874", "Ga 3.994 5.663 23.877", "As -2.017 7.081 23.878", "Ga 1.992 2.830 25.881", "As -0.011 9.914 25.880", "Ga 3.997 5.664 27.883", "As -2.013 7.081 27.884", "Ga 1.996 2.831 29.887", "As -0.008 9.915 29.886", "Ga 1.984 8.496 17.872", "As -0.019 4.247 17.869", "Ga -0.017 5.663 19.872", "As 1.986 7.080 19.874", "Ga 1.988 8.496 21.876", "As -0.015 4.247 21.875", "Ga -0.013 5.663 23.877", "As 1.990 7.081 23.878", "Ga 1.992 8.497 25.880", "As -0.011 4.247 25.880", "Ga -0.010 5.663 27.883", "As 1.994 7.081 27.884", "Ga 1.996 8.498 29.887", "As -0.008 4.248 29.886", "Ga 4.001 5.667 31.888", "As -2.009 7.083 31.891", "Ga 2.003 2.837 33.893", "As -0.002 9.916 33.890", "Ga 3.990 5.670 35.896", "As -2.007 7.099 35.913", "Ga 2.005 2.817 37.994", "As 0.007 9.939 37.948", "Ga -0.006 5.667 31.888", "As 1.998 7.083 31.891", "Ga 2.003 8.504 33.893", "As -0.002 4.250 33.890", "Ga -0.017 5.670 35.896", "As 2.000 7.099 35.913", "Ga 2.005 8.484 37.994", "As 0.007 4.272 37.948", "Ag 3.066 4.919 40.509", "Ag 1.040 6.360 42.036", "Ag -0.950 7.776 43.497", "Ag -0.941 4.919 40.509", "Ag -1.020 2.126 40.489", "Ag 1.029 9.185 41.992", "Ag 3.034 4.931 43.473", "Ag -2.967 6.360 42.036", "Ag -0.950 2.109 43.497", "Ag 1.043 6.365 39.136", "Ag -1.020 7.793 40.489", "Ag 1.029 3.518 41.992", "Ag -0.973 4.931 43.473", "Ag -2.964 6.365 39.136", "Ag 1.045 3.523 45.007", "Ag -0.958 4.939 46.463", "Ag -2.964 6.355 47.982", "Ag -0.955 2.108 49.489", "Ag 1.046 9.189 50.964", "Ag 3.049 4.941 52.467", "Ag 1.044 6.358 53.959", "Ag 1.042 6.357 44.995", "Ag -0.962 7.772 46.478", "Ag 1.046 3.522 47.988", "Ag -0.963 4.941 49.484", "Ag -2.961 6.357 50.967", "Ag -0.958 2.108 52.467", "Ag 1.044 9.191 53.959", "Ag 1.045 9.189 45.007", "Ag 3.049 4.939 46.463", "Ag 1.044 6.355 47.982", "Ag -0.955 7.774 49.489", "Ag 1.046 3.522 50.964", "Ag -0.958 4.941 52.467", "Ag -2.963 6.358 53.959", "Ag -2.965 6.357 44.995", "Ag -0.962 2.106 46.478", "Ag 1.046 9.189 47.988", "Ag 3.045 4.941 49.484", "Ag 1.046 6.357 50.967", "Ag -0.958 7.775 52.467", "Ag 1.044 3.524 53.959"], "doped": ["Ga -0.028 11.246 7.628", "As -2.031 6.986 7.819", "Ga 1.976 2.842 9.739", "As -0.028 9.918 9.696", "Ga 4.004 5.659 11.702", "As -2.007 7.075 11.721", "Ga 2.020 2.827 13.717", "As 0.017 9.911 13.707", "Ga 4.045 5.659 15.710", "As -1.966 7.076 15.716", "Ga -0.028 5.579 7.628", "As 1.976 6.986 7.819", "Ga 1.976 8.509 9.739", "As -0.028 4.252 9.696", "Ga -0.003 5.659 11.702", "As 2.000 7.075 11.721", "Ga 2.020 8.494 13.717", "As 0.017 4.244 13.707", "Ga 0.038 5.659 15.711", "As 2.041 7.076 15.716", "H -0.028 10.372 6.346", "H -2.032 7.871 6.599", "H -0.028 4.705 6.345", "H 1.976 7.870 6.599", "Ga 2.062 2.825 17.718", "As 0.058 9.909 17.713", "Ga 4.086 5.658 19.716", "As -1.925 7.075 19.719", "Ga 2.103 2.824 21.722", "As 0.100 9.908 21.717", "Ga 4.127 5.656 23.719", "As -1.883 7.074 23.724", "Ga 2.144 2.822 25.727", "As 0.141 9.906 25.719", "Ga 4.169 5.655 27.719", "As -1.842 7.073 27.731", "Ga 2.185 2.821 29.737", "As 0.183 9.902 29.716", "Ga 2.062 8.492 17.717", "As 0.058 4.243 17.714", "Ga 0.079 5.658 19.718", "As 2.082 7.075 19.718", "Ga 2.103 8.490 21.721", "As 0.099 4.241 21.720", "Ga 0.120 5.656 23.724", "As 2.124 7.073 23.722", "Ga 2.145 8.488 25.725", "As 0.141 4.240 25.726", "Ga 0.161 5.655 27.730", "As 2.165 7.072 27.727", "Ga 2.187 8.486 29.731", "As 0.181 4.239 29.734", "Ga 4.212 5.655 31.710", "As -1.801 7.075 31.744", "Ga 2.219 2.822 33.759", "As 0.229 9.889 33.696", "Ga 4.260 5.692 35.636", "As -1.751 7.103 35.791", "Ga 2.205 2.716 37.965", "Se 0.284 9.895 37.640", "Ga 0.201 5.655 31.739", "As 2.208 7.068 31.735", "Ga 2.238 8.478 33.747", "As 0.220 4.241 33.743", "Ga 0.225 5.632 35.772", "As 2.243 7.075 35.766", "Ga 2.338 8.357 37.918", "As 0.257 4.278 37.838", "Ag 2.955 4.916 40.565", "Ag 0.968 6.357 42.049", "Ag -1.001 7.771 43.487", "Ag -0.957 4.904 40.478", "Ag -1.046 2.111 40.500", "Ag 0.975 9.182 41.942", "Ag 2.991 4.920 43.505", "Ag -3.021 6.337 42.022", "Ag -1.012 2.101 43.491", "Ag 0.997 6.433 39.123", "Ag -1.086 7.790 40.472", "Ag 0.972 3.505 42.016", "Ag -1.033 4.919 43.474", "Ag -3.044 6.314 39.167", "Ag 1.002 3.511 45.010", "Ag -0.994 4.931 46.468", "Ag -2.988 6.351 47.982", "Ag -0.970 2.101 49.492", "Ag 1.038 9.189 50.965", "Ag 3.049 4.941 52.467", "Ag 1.044 6.358 53.959", "Ag 0.999 6.345 45.000", "Ag -0.993 7.763 46.479", "Ag 1.022 3.513 47.984", "Ag -0.976 4.936 49.483", "Ag -2.969 6.355 50.968", "Ag -0.958 2.108 52.467", "Ag 1.044 9.191 53.959", "Ag 1.004 9.178 44.997", "Ag 3.016 4.932 46.475", "Ag 1.017 6.351 47.984", "Ag -0.972 7.771 49.494", "Ag 1.037 3.521 50.969", "Ag -0.958 4.941 52.467", "Ag -2.963 6.358 53.959", "Ag -3.005 6.350 44.987", "Ag -0.997 2.097 46.481", "Ag 1.023 9.183 47.986", "Ag 3.028 4.936 49.483", "Ag 1.038 6.356 50.969", "Ag -0.958 7.775 52.467", "Ag 1.044 3.524 53.959"]}, "notes_on_the_results": {"warnings": ["In r²SCAN a site about halfway to the interior of GaAs differs from the like site there by −0.31 eV, so that reference depends on its depth or its neighbours.", "In r²SCAN the segregation energy from GaAs changes by +0.39 eV at the lower density, so the main value isn't a lone dopant's."]}, "run_times": ["r²SCAN relaxation in our DFT code, 13 runs (110 atoms): 247 to 537 s each on 16 vCPUs (AMD EPYC).", "search of the dopant's sites with the learned potential PET-MAD (110 atoms): 148 s on 16 vCPUs (AMD EPYC).", "r²SCAN single point in our DFT code, 16 runs (110 atoms): 135 to 415 s each on 16 vCPUs (AMD EPYC).", "HSE06 single point in our DFT code, 4 runs (110 atoms): 623 to 784 s each on 60 vCPUs (Intel Xeon).", "HSE06 single point in our DFT code, 4 runs (110 atoms): 231 to 444 s each on 32 vCPUs (AMD EPYC).", "r²SCAN relaxation in our DFT code, 3 runs (330 atoms): 375 to 572 s each on 32 vCPUs (AMD EPYC).", "r²SCAN single point in our DFT code, 3 runs (330 atoms): 328 to 934 s each on 60 vCPUs (Intel Xeon).", "r²SCAN band edges of a bulk crystal in our DFT code, 2 runs (2 atoms): 5 to 7 s each on 16 vCPUs (AMD EPYC).", "HSE06 band edges of a bulk crystal in our DFT code (2 atoms): 8 s on 16 vCPUs (AMD EPYC)."]}